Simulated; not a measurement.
{"formula": "ZrS3", "space_group": "Cmcm", "property": "large polarons", "method": {"name": "r²SCAN+rVV10, by Fröhlich's model and Feynman's solution of it, from the band masses, the Born charges and the vibrations at Γ, with the response to a field in r²SCAN", "program": "dft", "known_error": "In our tests on six simple semiconductors and halides, the electrons' coupling lay within 20% of the value that follows from measurements in five (listed by Devreese, arXiv:cond-mat/0004497) and was half of it in CuCl (whose measured phonon we took from memory), and holes, edges of d or f bands and compounds of Pb, Bi or Po weren't tested."}, "notes": ["Masses are in electron masses, at the polar phonons' energy from each band edge, and α is the Fröhlich coupling. The model leaves out short-range forces, which can trap a carrier whatever its α.", "Here k is in the reciprocal vectors of the cell that is given.", "The remaining notes are on the crystal's structure and ground state.", "The gap in r²SCAN+rVV10 is typically 20 to 30% too narrow, by our tests."], "caution": "Some of these results are doubtful; see the notes after them.", "values": {"electron_frohlich_coupling": 0.708, "electron_polaron_binding_meV": 27, "electron_polaron_mass_m_e": 0.92, "hole_frohlich_coupling": 1.02, "hole_polaron_binding_meV": 40, "hole_polaron_mass_m_e": 2.4, "mean_longitudinal_polar_phonon_meV": 38}, "structure": {"cell": {"a": 5.144, "b": 18.237, "c": 3.637}, "sites": [["Zr", "4c", 0, 0.1742, 0.25], ["S", "4c", 0, 0.7233, 0.25], ["S", "8g", 0.2015, 0.9118, 0.25]], "relaxed_in": "r²SCAN+rVV10", "starting_structure": "a calculated one from the Alexandria database"}, "ground_state": {"method": "r²SCAN+rVV10", "program": "dft", "energy_above_hull_meV_per_atom": 7, "magnetic_order": "none"}, "notes_on_the_results": {"notes": ["ε∞ is 6.78 and ε₀ is 9.88, and 1/ε∞ − 1/ε₀, as a mean over directions, is 0.0417. The longitudinal polar modes that screen most lie between 33 and 44 meV.", "Electrons, at the zone-boundary point k = (0, 1, 0): the conductivity mass is 0.78, and α uses ⟨√m⟩² = 0.92. Summed over the polar modes, α is 0.71, and with a mean phonon of 38 meV the length √(ħ/2mω) is 10.4 Å. The polaron is bound by 27.4 meV, and its mass is 0.92. With the band's anisotropy, the coupling adds to the polaron's mass, to first order, as α = 0.96 would in a round band. By direction and band, the masses run from about 0.38 to 2.8 or more, so one mass stands for them only roughly.", "Holes, at the zone-boundary point k = (0, 1, 0): the conductivity mass is 1.8, and α uses ⟨√m⟩² = 2.1. Summed over the polar modes, α is 1.02, and with a mean phonon of 38 meV the length √(ħ/2mω) is 6.9 Å. The polaron is bound by 39.6 meV, and its mass is 2.4. With the band's anisotropy, the coupling adds to the polaron's mass, to first order, as α = 1.62 would in a round band. By direction and band, the masses run from about 0.60 to 22 or more, so one mass stands for them only roughly. The band is no ellipsoid, and by a rough estimate its warping could change the polaron's mass by a tenth to a fifth.", "Each band within 0.12 eV of an edge is calculated out to 0.4 Å⁻¹ from it, and interpolated smoothly between the calculated directions. The conductivity mass is from the carriers' mean squared speed in those bands, by Boltzmann's weights. Their kT is set to two fifths of the phonons' energy, so that a parabolic band's current would be carried at that energy.", "For the coupling and the range of masses, a band is taken as a parabola in each direction, which understates α and the polaron's mass where it flattens further out. Where it doesn't reach the phonons' energy, the parabola is fitted where it comes nearest to that, and is rough. In the coupling, a split-off band counts by its Boltzmann factor at 300 K, or is left out if it's over 0.04 eV away and flat in some direction. A polaron's mass is the conductivity mass times the factor that Feynman's whole solution gives for the ellipsoid that best fits its band.", "With so narrow a calculated gap, ε∞ and a light band's mass can be far off, and the polarons' values with them.", "The remaining notes are on the crystal's structure and ground state.", "The crystal lies 7 meV per atom above another structure of this formula, one from the Materials Project in space group P2_1/m."]}, "run_times": {"this_property": ["r²SCAN+rVV10 finite-difference Γ-point phonons with their ground state (8 atoms, 120 k-points): 31 s on 16 vCPUs (AMD EPYC).", "r²SCAN DFPT permittivity and Born charges with their ground state (8 atoms, 120 k-points, further k-points of its own for the field's response): 16 s on 16 vCPUs (AMD EPYC).", "r²SCAN+rVV10 single point with band energies, 2 runs (8 atoms, 60 k-points): 6 s (bands at 7 k-points) and 9 s (bands at 56 k-points) on 4 vCPUs (AMD EPYC).", "Together these used 14 vCPU-minutes."]}}